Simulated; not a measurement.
{"formula": "Sc5Ru3", "space_group": "P4/mmm", "property": "Mössbauer parameters", "of": {"nucleus": "99Ru"}, "method": {"name": "r²SCAN", "program": "dft", "known_error": "In our tests its isomer shifts missed 11 measured ones by 0.06 mm/s on average, of a range of 1.9."}, "notes": ["The parameters are for atoms at rest. Velocities are for the γ ray of 89.4 keV. The coupling is eQVzz, for the excited level's tabulated quadrupole moment Q of +231 mb (Stone, IAEA, INDC(NDS)-0833, 2021). A site's number counts its element's sites in the structure's order.", "The isomer shift is against Ru metal, from the density at the nucleus by a straight line that is fitted to the measured shifts of 11 sites. Four of those are complex ions, which we calculated in salts of our own choice. We haven't compared this nucleus's calculated couplings with measured ones."], "values": {"sites": {"Ru1": {"isomer_shift_mm_per_s": 0.0, "quadrupole_coupling_mm_per_s": 0.32, "Vzz_1e21_V_per_m2": 4.18, "asymmetry": 0, "Vzz_axis": "along c"}, "Ru2": {"isomer_shift_mm_per_s": -0.07, "quadrupole_coupling_mm_per_s": 0.21, "Vzz_1e21_V_per_m2": 2.72, "asymmetry": 0, "Vzz_axis": "along c"}}, "mean_isomer_shift_mm_per_s": -0.05}, "structure": {"cell": {"a": 3.236, "c": 14.445}, "sites": [["Sc", "1a", 0, 0, 0], ["Sc", "2g", 0, 0, 0.2124], ["Sc", "2h", 0.5, 0.5, 0.3951], ["Ru", "1b", 0, 0, 0.5], ["Ru", "2h", 0.5, 0.5, 0.1148]], "relaxed_in": "r²SCAN", "starting_structure": "a calculated one from the Alexandria database"}, "ground_state": {"method": "r²SCAN", "program": "dft", "energy_above_hull_meV_per_atom": 1, "magnetic_order": "none"}, "notes_on_the_results": {"notes": ["By Löwdin's projections, Ru1's d orbitals hold 7.57 electrons, and dxy + dx²−y² − (dxz + dyz)/2 − dz² is −0.10, with z along the axis of Vzz; Ru2's d orbitals hold 7.60 electrons, and dxy + dx²−y² − (dxz + dyz)/2 − dz² is −0.04, with z along the axis of Vzz. These counts move charge from anions to cations, so they compare only between sites with like neighbours, and to about 0.03 electron. A positive imbalance makes Vzz more positive, but uneven p orbitals, which aren't counted, often outweigh it."]}, "run_times": {"this_property": ["r²SCAN single point with electric field gradients (8 atoms, 2,592 k-points): 12 s on 16 vCPUs (AMD EPYC).", "r²SCAN single point with electric field gradients (8 atoms, 1,176 k-points): 24 s on 4 vCPUs (AMD EPYC).", "r²SCAN single point (8 atoms, 576 k-points): 21 s on 4 vCPUs (AMD EPYC).", "Together these used 6.2 vCPU-minutes."]}}